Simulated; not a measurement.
{"formula": "La2YGa2", "space_group": "P4/mbm", "property": "relaxed structure and formation energy", "method": {"name": "r²SCAN", "program": "dft", "known_error": "On alloys and other crystals with few anions or none in our tests, it missed measured formation enthalpies by 0.05 eV per atom and volumes by 1.5% on average. Its competing phases and elements may have used any of our builds. Put on one zero, their energies agreed within 0.13 meV per atom in nine of ten, but about one magnetic run in fifty ended in another state."}, "notes": ["A learned potential took the relaxation's first steps, and DFT finished it. No distortion of lower symmetry was looked for, except any that an order of spins or orbitals brings, so the crystal may be unstable against one.", "The hull is built from a list of measured and predicted phases of these elements, in the same method. Most of those were relaxed by a learned potential and then loosely by DFT, which in a few left the potential's cell as it was.", "In our tests the cohesive energies of 22 transition metals missed by 0.4 eV per atom on average, and a compound carries its elements' errors in proportion.", "The states at the Fermi level are averaged over about 0.1 eV.", "The formation energy is relative to double hcp La, hcp Y (ferromagnetic in r²SCAN, unlike the real metal; the moments lower that metal by about 40 meV per Y atom) and α-Ga.", "Our list of phases has no other structure of this formula, so none was compared."], "values": {"formation_energy_eV_per_atom": -0.58, "energy_above_hull_meV_per_atom": 32, "cohesive_energy_eV_per_atom": 4.11, "band_gap_eV": 0.0, "states_at_fermi_level_per_eV_per_atom": 1.02, "unenhanced_sommerfeld_coefficient_mJ_per_K2_per_mol_of_atoms": 2.39, "density_g_per_cm3": 5.85, "volume_Å3_per_atom": 28.71, "magnetic_order": "none", "dimensions_of_bonding": 3, "is_polar": false, "nearest_neighbours_Å": {"Ga–Ga": 2.64, "Y–Ga": 3.14, "La–Ga": 3.29}, "neighbours": {"La": "6 Ga at 3.29 Å, 4 Y at 3.73 Å and 1 La at 3.82 Å", "Y": "4 Ga at 3.14 Å and 8 La at 3.73 Å [cuboctahedron]", "Ga": "1 Ga at 2.64 Å, 2 Y at 3.14 Å and 6 La at 3.29 Å"}, "lowest_mixture_of_other_formulas": [{"formula": "La5Ga3", "space_group": "P4/ncc", "share_of_atoms": 0.533, "formation_energy_eV_per_atom": -0.557, "structure_is_from": "the Materials Project"}, {"formula": "La2Y3Ga4", "space_group": "P2_1/c", "share_of_atoms": 0.3, "formation_energy_eV_per_atom": -0.686, "structure_is_from": "Alexandria"}, {"formula": "Y3Ga2", "space_group": "I4/mcm", "share_of_atoms": 0.167, "formation_energy_eV_per_atom": -0.653, "structure_is_from": "the Materials Project"}], "energy_above_that_mixture_meV_per_atom": 32}, "structure": {"cell": {"a": 7.858, "c": 4.65}, "sites": [["La", "4g", 0.1719, 0.6719, 0], ["Y", "2b", 0, 0, 0.5], ["Ga", "4h", 0.3813, 0.8813, 0.5]], "relaxed_in": "r²SCAN", "before_relaxation": {"source": "a calculated one from the Alexandria database", "space_group": "P4/mbm", "cell": {"a": 8.019, "c": 4.726}, "sites": [["La", "4g", 0.1715, 0.6715, 0], ["Y", "2b", 0, 0, 0.5], ["Ga", "4h", 0.3797, 0.8797, 0.5]]}}, "notes_on_the_results": {"notes": ["No lower state came from starting with parallel or opposed spins."]}, "run_times": {"relaxation_and_ground_state": ["The learned potential PET-MAD, first guess at the structure, which DFT may not use (10 atoms): 14 s on 4 vCPUs (AMD EPYC).", "r²SCAN single point, 8 runs (10 atoms): from 7 s (128 k-points, light settings) to 51 s (128 k-points, spin-polarised, light settings) on 4 vCPUs (AMD EPYC), summing to 2.6 min.", "r²SCAN single point, 3 runs (20 atoms, 64 k-points, spin-polarised, light settings): 14 to 38 s each on 16 vCPUs (AMD EPYC), summing to 72 s.", "r²SCAN relaxation (10 atoms, 128 k-points, 4 steps): 19 s on 4 vCPUs (AMD EPYC).", "r²SCAN single point with band energies (10 atoms, 160 k-points, bands at 98 k-points): 12 s on 16 vCPUs (AMD EPYC).", "Together these used 35 vCPU-minutes."]}}